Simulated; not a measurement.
{"formula": "K3MnCrO8", "space_group": "R3m", "property": "point defect", "of": {"defect": "Ba on K's site", "site": ["K", "3a", 0, 0, 0.1935]}, "method": {"name": "HSE06 supercell at one k-point, with the atoms held where r²SCAN left them after a search in PBEsol, and corrected for its size", "program": "VASP 6.6.1, with our DFT code for the band gap and the permittivities, and pydefect 0.10.1 for the correction"}, "notes": ["Charges from +1 to −1 were calculated, in a supercell of 52 atoms whose images lie 9.7 Å apart. There, at one mean-value k-point, away from Γ, VASP relaxed twelve defect structures with PBEsol, and then, with r²SCAN, the best at each charge that the defect held. A relaxation stops, often at its first step in the second functional, once it is predicted to gain under 4 meV more in the first or 8 meV in the second, and that gain is counted. One that runs out of steps may have up to 50 meV left. The size correction (after Kumagai and Oba) uses a static permittivity of 5.7 to 8.5 by axis. Of three sites it is on the one that is lowest at a charge of +1, by 0.11 and 0.15 eV in PBEsol. Its other charges were started only there, and on another site its levels may differ.", "Only the nearest neighbours are listed, so longer bonds may be left out."], "caution": "Some of these results are doubtful; see the notes after them.", "values": {"host_band_gap_eV": 2.05, "stable_charges": [1, 0], "further_charges_may_be_stable": true, "transition_levels": [{"charges": "+1/0", "above_valence_band_eV": 1.08, "below_conduction_band_eV": 0.97}]}, "structure": {"cell": {"a": 5.755, "c": 21.16}, "sites": [["K", "3a", 0, 0, 0], ["K", "3a", 0, 0, 0.1935], ["K", "3a", 0, 0, 0.4054], ["Mn", "3a", 0, 0, 0.6066], ["Cr", "3a", 0, 0, 0.7921], ["O", "3a", 0, 0, 0.5316], ["O", "3a", 0, 0, 0.8696], ["O", "9b", 0.1547, 0.8453, 0.7653], ["O", "9b", 0.1821, 0.8179, 0.2984]], "relaxed_in": "r²SCAN", "starting_structure": "a calculated one from the Materials Project"}, "ground_state": {"method": "r²SCAN", "program": "our DFT code", "energy_above_hull_meV_per_atom": 8, "magnetic_order": "none"}, "notes_on_the_results": {"notes": ["VASP then ran HSE06 on two of the defect's structures and on the perfect cell, with the atoms held. Those are the states that were stable in r²SCAN or might become so, and the hybrid hasn't tested any other charge. The valence-band top is the perfect cell's highest level, moved by r²SCAN's step from its k-point to the true top, and the gap of 2.1 eV is HSE06's by our DFT code.", "As the Fermi level rises through the gap, the defect's charge goes from +1 to 0. (+1/0) lies 1.08 eV above the valence-band top and 0.97 eV below the conduction-band bottom. No negative state was found to be stable in the gap (but no starting structure put a second electron into the first one's distortion).", "Counting from the valence-band top, the study from r²SCAN's energies, in the same gap, has (+1/0) at 0.68 eV. That study's energy at a charge of 0 isn't plain r²SCAN's, whose self-interaction tends to spread a carrier. The trapped electron's energy is taken from its orbital, as calculated in the same structure without that carrier.", "At a charge of +1, it has 12 O at 2.68 to 3.16 Å, where K had 9 O at 2.68 to 3.32 Å. At a charge of 0, with one unpaired electron and 93% of the atoms' spin on one Mn, it has 12 O at 2.72 to 3.27 Å, where K had 8 O at 2.68 to 3.32 Å.", "At a charge of 0, HSE06 leaves a force of 0.9 eV/Å, net of any in the perfect cell, on an atom, so that state might gain up to some tenths of an eV by relaxing. With self-interaction taken out, the study in r²SCAN traps an electron 1.37 eV from the conduction-band bottom, at a charge of 0. Methods can differ by half an eV or more on such a carrier, even on one structure.", "At a charge of −1 the extra electrons spread widely from each of the search's usual starting structures that settled in PBEsol, whose conduction band lies too low. A DX centre isn't ruled out.", "The remaining notes are on the crystal's structure and ground state.", "At its size, the gap in r²SCAN is typically 20 to 40% too narrow, by our tests, and can be under half the real one."], "on_the_method": {"known_error": "Twenty donors' levels were 0.13 eV from measured ones on average, but the eight deeper than 0.1 eV were 0.3 off and the worst 1.2."}}, "run_times": {"this_property": ["Our DFT code, r²SCAN single point (13 atoms, 4×4×4 k-mesh): 12 s on 4 vCPUs (Intel Xeon).", "Our DFT code, HSE06 single point with band energies (13 atoms, 108 k-points, bands at 2 k-points): 93 s on 16 vCPUs (Intel Xeon).", "Our DFT code, r²SCAN single point with band energies (13 atoms, 108 k-points, bands at 4 k-points): 18 s on 4 vCPUs (Intel Xeon).", "Our DFT code, r²SCAN DFPT Γ-point phonons, permittivity and Born charges with their ground state (13 atoms, 128 k-points, further k-points of its own for the field's response): 52 s on 16 vCPUs (AMD EPYC).", "pydefect, finite-size charge corrections, 16 runs: 1 to 3 s each on 4 vCPUs, summing to 32 s.", "Its runs, timed or not, include those on the perfect crystal, and the semilocal search for the defect's structures."]}}